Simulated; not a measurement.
{"formula": "BaMg3Pd", "space_group": "Pm-3m", "property": "magnetic moments under pressure", "method": {"name": "r²SCAN, from cells of slightly less and more volume with the shape and atoms relaxed, at 0 K", "program": "dft", "known_error": "In our tests of r²SCAN on three strongly magnetic metals, the net moment's fall with pressure was within 12% of the measured one in two of them, but three times too small in YFe₂, and in 29 crystals whose d ln m/d ln V was 1 or more, another meta-GGA found no magnetic order in half, and typically differed by a factor of two in the rest."}, "notes": ["The remaining notes are on the crystal's structure and ground state.", "r²SCAN can give a metal moments that are too large, or that the real one lacks, and can choose the wrong order."], "structure": {"cell": {"a": 5.17}, "sites": [["Ba", "1a", 0, 0, 0], ["Mg", "3c", 0, 0.5, 0.5], ["Pd", "1b", 0.5, 0.5, 0.5]], "relaxed_in": "r²SCAN", "starting_structure": "a calculated one from the Alexandria database"}, "values": {"log_moment_slope_with_log_volume": 0.26, "hydrostatic_bulk_modulus_GPa": 38.8}, "ground_state": {"method": "r²SCAN", "program": "dft", "energy_above_hull_meV_per_atom": 30, "magnetic_order": "ferromagnetic"}, "notes_on_the_results": {"notes": ["With 2% less and more volume (steps of 0.02 in ln V), and the shape and atoms relaxed, in the same magnetic order, the pressure changes by +0.81 and −0.74 GPa, which is a bulk modulus of 38.8 GPa.", "The integral of the spin density's size, which is 0.21 μB per atom, changes by −0.57% when squeezed and by +0.47% when stretched, so d ln m/d ln V is 0.26. The net moment changes by +0.002 and −0.003 μB per formula unit."]}, "run_times": {"this_property": ["r²SCAN relaxation in a fixed cell, 3 runs (5 atoms, 686 k-points, spin-polarised, 1 step): 6 to 9 s each on 16 vCPUs, summing to 24 s."]}}